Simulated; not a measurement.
{"formula": "Cs3Gd2Cl9", "space_group": "P-3m1", "property": "band gap", "method": {"name": "HSE06, without phonons or spin–orbit coupling", "program": "dft", "known_error": "In our tests on ten ionic halides to which it gave 4 to 6 eV, HSE06 was 1.1 to 2.6 eV narrower than the measured band gap."}, "notes": ["HSE06 with spin–orbit coupling isn't set up here for magnets.", "The remaining notes are on the crystal's structure and ground state.", "r²SCAN+rVV10 can choose the wrong magnetic order, or give one to a crystal that really has none."], "caution": "The crystal's structure or ground state is in some doubt; see the notes after the results.", "structure": {"cell": {"a": 7.467, "c": 9.326}, "sites": [["Cs", "1a", 0, 0, 0], ["Cs", "2d", "1/3", "2/3", 0.3529], ["Gd", "2d", "1/3", "2/3", 0.816], ["Cl", "3e", 0.5, 0, 0], ["Cl", "6i", 0.1644, 0.8356, 0.6723]], "relaxed_in": "r²SCAN+rVV10", "starting_structure": "a calculated one from the Open Quantum Materials Database"}, "values": {"band_gap_eV": 5.85, "gap_type": "indirect", "valence_top_at": "A", "conduction_bottom_at": "Γ", "least_direct_gap_eV": 5.92, "least_direct_gap_at": "Γ", "band_gap_with_spin_orbit_eV": null}, "ground_state": {"method": "r²SCAN+rVV10", "program": "dft", "energy_above_hull_meV_per_atom": 17, "band_gap_eV": 4.26, "magnetic_order": "antiferromagnetic", "kind_of_order_is_decided_in_this_method": false}, "notes_on_the_results": {"notes": ["The remaining notes are on the crystal's structure and ground state.", "Another structure of this formula, one built by analogy with a form of Cs₃Y₂Cl₉, in space group R-3c, lies 16 meV per atom below the crystal.", "The magnetic order is undecided, since the lowest states are too close to rank with confidence."]}, "run_times": {"this_property": ["HSE06 single point with band energies (14 atoms, 18 k-points, bands at 2 k-points, spin-polarised): 54 s on 16 vCPUs (Intel Xeon)."]}}